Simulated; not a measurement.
{"property": "capture of carriers at a defect's level", "host": "silicon", "formula": "Si", "space_group": "Fd-3m", "defect": "a vacancy of Si next to a vacancy of Si", "symbol": "v_Si–v_Si", "level": "(+1/0)", "series": ["Capture at the levels of v_Si–v_Si in silicon", "Capture at the (+1/0) level of v_Si in silicon, alone and with a neighbouring defect"], "method": "Every value is calculated by DFT, and not measured, in our plane-wave PAW DFT code. Each is under its method's name: the screened hybrid HSE06; DD-r²SCAN, which is r²SCAN with a share of 1/ε∞ = 0.089 of unscreened exact exchange; the middle-range hybrid HISS; or plain r²SCAN, whose gap is too narrow. The cell has 216 sites, on r²SCAN's lattice, with a shifted 2×2×2 k-mesh and smooth cutoffs centred on 300 eV (HSE06, DD-r²SCAN, HISS and r²SCAN). Each charge's start came from a search of many sites, shapes and spins in r²SCAN and HSE06, on an earlier build. HSE06 relaxed those starts. To find two states that a downhill path joins, one charge's structure is then given the other charge and relaxed. Each method relaxed both states at those spins, and followed each along the line through the minima, with closed shells kept unpolarised. Lower electronic states were searched for at both minima's structures, and not at the other points. The points take a looser SCF tolerance than the default, which moved a test's energy by under 0.2 meV. Where the carrier leaves its orbital on the defect, the difference of the two curves is extended as a straight line. Levels have Kumagai and Oba's correction (Phys. Rev. B 89, 195205), and count from that method's own band edges. Cross-sections follow Alkauskas, Yan and Van de Walle (Phys. Rev. B 90, 075202), on each method's anharmonic curves. All take HSE06's electron–phonon coupling with the bands within 26 meV of the edge, uncorrected for the cell's charge, and a point charge's Sommerfeld factor at HSE06's harmonic mean mass. That analysis is by our own code. There is no spin–orbit coupling, dispersion term, vibrational entropy or narrowing of the gap by vibrations.", "lab_check": {"result": "This kind missed most of the marks that were set before it was compared with measurements. Only its levels passed. The figures are HSE06's, mostly for Si, Ge and GaN, and no gate oxide or silicon nitride was checked.", "levels": "Passed in HSE06 and DD-r²SCAN, and missed in the other two. 55 of 57 were found, and missed by 0.13 eV on average (10% of the gap), and by up to 0.67. DD-r²SCAN's missed by 0.13, HISS's by 0.18 and r²SCAN's by 0.28. Differences within a host missed by 0.14 eV, which is 90% of their mean size, though those over 0.2 eV had the right sign in 93% of pairs. The only three in oxides (Ga₂O₃ and ZnO) were all about 0.4 eV too shallow (34 to 71% of their depth). HSE06's gaps of GaN and AlN are 8% too narrow, and the other hybrids' 5 to 16% too wide. Oxides' gaps may be further off.", "relaxation_energies": "Missed. 20 were too large by 0.17 eV on average (53% of the measured mean), as an offset and not a factor, and the other hybrids' were larger still. In GaN about 0.07 eV of that comes from how the measured ones are defined. Changes within a host were good to 28%, and those over 0.1 eV had the right sign in 96% of pairs. Ten phonon energies were 37% too low, largely as they leave out the ions beyond the cell.", "light": "Missed. All 16 energies were too low, by 0.45 eV on average (17%; DD-r²SCAN's missed by 12% and HISS's by 11%) and by up to 1.3 in ZnO, though changes over 0.2 eV within a host all had the right sign. Ten widths in GaN were within 11% on average, but their order was unreliable.", "cross_sections": "Missed badly. 30 of 44 got a value. The 16 that release under three times their relaxation energy were off by a median factor of 10, and by up to 10⁵. The other 14 were off by a median factor of about 6,000, and by up to 10¹⁰ or more, nearly all too low, as were all 7 at attractive centres.", "barriers": "Missed. The cross-sections' own had a value for only 11, which missed by 0.02 eV on average, or as much as their size. Of the 16 classical barriers on the curves, 8 were under 0.1 eV, and the rest were 0.12 to 2.3 eV. So a high barrier or a small cross-section here doesn't show that the real capture is slow."}, "known_error": "A random sample, of 69 levels of 25 defects, was repeated in HSE06 in a cell about twice as large, at one k-point. In gaps over 2 eV the levels moved by 0.3% of the gap on average, the relaxation energies by 1.5% of their mean and the barriers by 5% of theirs. In narrower gaps those were 1.3%, 7% and 27%, the last mostly in a few cases. Cross-sections typically moved under twofold, but at worst by over 10⁵ (in Ge). By the later, fuller set of those repeats, about one in nine distances between the minima, and one in seven Huang–Rhys factors, moved by 10% or more. Searching 26 crossings in all coordinates changed their barriers by about 20% of their mean, and lowered 5 by over 0.1 eV. In a small cell, VASP's HSE06 repeated 172 sums of the two relaxation energies to 0.3% of their mean in the wider gaps, and to 0.5% in the narrower. In one more it ended in another electronic state, and was 55% higher. A barrier that rests on an extended curve is rough. Searching 61 defects again, with three times the random moves, found a lower state at 7 of their 183 stable charges (4%).", "definitions": "Q is the mass-weighted distance along the straight line from the higher charge's minimum (x = 0) to the lower's (x = 1). A charge's relaxation energy is its energy at the other's structure above its own minimum. Its phonon energy is from the cell's curvature along Q about that minimum, and its Huang–Rhys factor counts the phonons in its relaxation. A barrier on the curves is the least classical energy at which the two states meet, with the carrier at its band's edge. Tunnelling or a crossing off the line can make a real activation energy far lower, and a repulsive centre's field adds to it. Marcus's is (released − λ)²/4λ, for the mean relaxation energy λ, where the two are within twofold. A capture is inverted if it releases more than the final charge's relaxation energy. Light's energies are vertical ones, between the level and that band's edge. They're given where they lie in the gap and both charges keep the carrier on the defect, and don't show that it glows. A width is at half height, for a Gaussian. It takes one vibration along the line for all those in the cell, and so is narrower than they would give wherever soft and stiff ones both take part. A cross-section is for direct capture by many phonons alone, into one final structure, and is the coefficient over √(3kT/m), with the density-of-states mass. It leaves out capture through excited or hydrogen-like states, other vibrations, Auger capture and light, so a real one can be far larger. The carrier is taken to be in its band, though many oxides trap holes by themselves. A host's atom between the sites, with an empty site beside it, has sometimes just swung aside by about 1 Å, with its bonds whole. A small v is a vacancy.", "notes_with_values_in_HSE06_unless_they_name_another_method": ["Some of these results are doubtful; see the notes after them."], "band_gap_eV": {"HSE06": 1.14, "DD-r²SCAN": 1.15, "HISS": 1.42, "r²SCAN": 0.77}, "level_above_valence_band_eV": {"HSE06": 0.17, "DD-r²SCAN": 0.15, "HISS": 0.29, "r²SCAN": 0.04}, "distance_between_the_minima_u½Å": {"HSE06": 1.69, "DD-r²SCAN": 1.5, "HISS": 1.81, "r²SCAN": 1.32}, "longest_move_of_an_atom_Å": {"HSE06": 0.24, "DD-r²SCAN": 0.11, "HISS": 0.23, "r²SCAN": 0.08}, "states": [{"charge": 1, "net_spin_μB": 1, "structure_in_HSE06": "A 4-fold site of Si is empty. A 4-fold site of Si is empty. The two empty sites are 2.36 Å apart.", "relaxation_energy_eV": {"HSE06": 0.08, "DD-r²SCAN": 0.06, "HISS": 0.14, "r²SCAN": 0.05}, "phonon_energy_meV": {"HSE06": 18, "DD-r²SCAN": 15, "HISS": 21, "r²SCAN": 16}, "Huang_Rhys_factor": {"HSE06": 4.6, "DD-r²SCAN": 4.0, "HISS": 6.5, "r²SCAN": 3.2}}, {"charge": 0, "net_spin_μB": 0, "structure_in_HSE06": "A 4-fold site of Si is empty. A 4-fold site of Si is empty. The two empty sites are 2.36 Å apart.", "relaxation_energy_eV": {"HSE06": 0.14, "DD-r²SCAN": 0.08, "HISS": 0.18, "r²SCAN": 0.06}, "phonon_energy_meV": {"HSE06": 21, "DD-r²SCAN": 18, "HISS": 22, "r²SCAN": 17}, "Huang_Rhys_factor": {"HSE06": 6.5, "DD-r²SCAN": 4.5, "HISS": 7.8, "r²SCAN": 3.4}}], "electron_capture": {"reaction": "v_Si–v_Si(+1) + e⁻ → v_Si–v_Si(0)", "centre": "attractive", "energy_released_eV": {"HSE06": 0.96, "DD-r²SCAN": 1.0, "HISS": 1.13, "r²SCAN": 0.73}, "barrier_rests_on_an_extended_curve_in": "DD-r²SCAN and r²SCAN", "barrier_on_the_curves_eV": {"HSE06": "not found, as the level stops moving", "DD-r²SCAN": 2.32, "HISS": "not found, as the level stops moving", "r²SCAN": 2.04}, "Marcus's_barrier_eV": {"HSE06": 1.65, "DD-r²SCAN": "over 2.5", "HISS": 1.53, "r²SCAN": 2.13}, "emitted_light_eV": {"HSE06": 0.83, "DD-r²SCAN": 0.92, "HISS": 0.96, "r²SCAN": 0.68}, "its_width_at_0_K_eV": {"HSE06": 0.12, "DD-r²SCAN": 0.09, "HISS": 0.13, "r²SCAN": 0.07}, "absorbed_light_that_frees_the_carrier_eV": {"HSE06": 1.05, "DD-r²SCAN": 1.06, "HISS": 1.27}, "doubts_on_the_cross_section": "The coupling was taken at a minimum beyond the stretch over which the curves follow one orbital, so it may be another orbital's. An attractive centre often captures much faster through its hydrogen-like states.", "direct_multiphonon_cross_section_at_300_K_cm²": {"DD-r²SCAN": "under 1e-24", "r²SCAN": "under 1e-24"}, "in_HSE06": {"coupling_eV_per_u½Å": 0.017, "coupling_taken_at": "v_Si–v_Si(0)", "Sommerfeld_factor_at_300_K": 7.4}}, "hole_capture": {"reaction": "v_Si–v_Si(0) + h⁺ → v_Si–v_Si(+1)", "centre": "neutral", "energy_released_eV": {"HSE06": 0.17, "DD-r²SCAN": 0.15, "HISS": 0.29, "r²SCAN": 0.04}, "barrier_rests_on_an_extended_curve_in": "HSE06, DD-r²SCAN and HISS", "barrier_on_the_curves_eV": {"HSE06": 0.03, "DD-r²SCAN": 0.05, "HISS": 0.04, "r²SCAN": 0.0}, "Marcus's_barrier_eV": {"HSE06": 0.01, "DD-r²SCAN": 0.02, "HISS": 0.03, "r²SCAN": 0.0}, "emitted_light_eV": {"HSE06": 0.09, "DD-r²SCAN": 0.09, "HISS": 0.15}, "its_width_at_0_K_eV": {"DD-r²SCAN": 0.07}, "absorbed_light_that_frees_the_carrier_eV": {"HSE06": 0.31, "DD-r²SCAN": 0.23, "HISS": 0.46, "r²SCAN": 0.1}, "no_cross_section": "No usable electron–phonon coupling was obtained."}, "agreement_between_methods": {"the_level_lies": {"in the gap's lower half": "HSE06, DD-r²SCAN, HISS and r²SCAN"}, "the_lower_barrier_on_the_curves_is": {"the hole's": "DD-r²SCAN and r²SCAN"}, "the_electron's_capture_is": {"inverted": "HSE06, DD-r²SCAN, HISS and r²SCAN"}, "the_hole's_capture_is": {"inverted": "HSE06, DD-r²SCAN and HISS", "not inverted": "r²SCAN"}, "range_of_λ_among_the_hybrids_as_percent_of_its_mean": 76}, "atoms_in_HSE06": {"orbital_that_takes_the_carrier": "By Löwdin's projections at x = 0.5 and one k-point, which can make like atoms differ, it has 57% on Si6 (mostly p), and 12% on the half of the atoms that is furthest from the defect.", "bonds_and_near_distances_that_change_most_Å_from_+1_to_0": ["Si6–Si4 3.895 → 3.676", "Si3–Si6 3.895 → 3.676", "Si3–Si4 3.027 → 2.881", "Si12–Si9 2.388 → 2.362", "Si10–Si13 2.388 → 2.362", "Si8–Si4 2.455 → 2.479", "Si3–Si7 2.455 → 2.479", "Si14–Si11 2.381 → 2.358", "Si6–Si11 2.320 → 2.337"], "shortest_distances_between_a_vacancy's_neighbours_Å": ["Si–Si 2.91 → 2.88 (3.85 in the perfect crystal)", "Si–Si 3.03 → 2.88 (3.85 in the perfect crystal)", "Si–Si 3.69 → 3.68 (3.85 in the perfect crystal)", "Si–Si 3.69 → 3.68 (3.85 in the perfect crystal)", "Si–Si 3.89 → 3.68 (3.85 in the perfect crystal)", "Si–Si 3.89 → 3.68 (3.85 in the perfect crystal)"], "columns": "atom | place at x = 0, in Å from the defect's middle | move to x = 1, in Å | moments at x = 0 and 1, in μB", "nearest_atoms": ["Si1 | -2.06 0.33 1.73 | -0.01 0.00 -0.02 | 0.03 0.03", "Si2 | -2.06 -1.73 -0.33 | -0.01 0.02 0.00 | 0.03 0.03", "Si3 | 2.06 -0.36 -1.78 | 0.01 0.04 0.07 | 0.00 -0.03", "Si4 | 2.06 1.78 0.36 | 0.01 -0.07 -0.04 | 0.00 -0.03", "Si5 | 0.69 -2.10 2.10 | -0.01 0.02 -0.02 | 0.44 0.45", "Si6 | -0.82 2.23 -2.23 | 0.13 -0.14 0.14 | 0.08 -0.45", "Si7 | 0.69 -1.83 -3.19 | 0.00 0.04 0.03 | 0.00 0.00", "Si8 | 0.69 3.19 1.83 | 0.00 -0.03 -0.04 | 0.00 0.00", "Si9 | -2.07 3.40 -0.65 | 0.01 -0.01 -0.05 | 0.01 -0.04", "Si10 | -2.07 0.65 -3.40 | 0.01 0.05 0.01 | 0.01 -0.04", "Si11 | 0.74 3.44 -3.44 | -0.05 -0.02 0.02 | 0.01 -0.04", "Si12 | -3.42 4.77 -2.07 | 0.00 0.00 0.01 | 0.00 -0.03", "Si13 | -3.42 2.07 -4.77 | 0.00 -0.01 0.00 | 0.00 -0.03", "Si14 | -0.70 4.79 -4.79 | 0.01 -0.01 0.01 | 0.01 -0.03"]}, "curves_in_HSE06": {"columns": "x | Q in u½Å | the cell's energy in eV above its own minimum, of v_Si–v_Si(+1) | of v_Si–v_Si(0). Brackets mark a point that the curve leaves out, as one charge's electrons are changing their state there or before it, and a dash one that wasn't obtained.", "points": ["-3.87 | -6.55 | 2.576 | –", "-2.93 | -4.95 | 1.411 | (1.626)", "-2.03 | -3.44 | 0.632 | (0.993)", "-1.17 | -1.98 | 0.188 | (0.560)", "0.00 | 0.00 | 0.000 | 0.138", "0.25 | 0.42 | 0.007 | 0.079", "0.50 | 0.85 | 0.024 | 0.036", "0.75 | 1.27 | 0.051 | 0.009", "1.00 | 1.69 | (0.083) | 0.000", "1.96 | 3.32 | (0.329) | 0.150", "2.92 | 4.94 | (0.862) | 0.599", "3.95 | 6.67 | (1.752) | 1.422", "4.92 | 8.32 | – | 2.642"]}, "host_crystal": {"primitive_cell_Å": ["0.0000 2.7221 -2.7221", "-2.7221 -2.7221 0.0000", "0.0000 2.7221 2.7221"], "supercell_matrix": [[-3, -6, -3], [-3, 0, 3], [-3, 0, -3]], "nearest_image_Å": 16.3, "means_over_directions_in_HSE06": {"optical_permittivity": 11.22, "static_permittivity": 11.2}, "masses_of_one_band_and_valley_in_HSE06": {"electron": {"density_of_states": 0.32, "harmonic_mean": 0.26}, "hole": {"density_of_states": 0.57, "harmonic_mean": 0.22}}}, "notes_on_the_results": {"notes_with_values_in_HSE06_unless_they_name_another_method": ["v_Si–v_Si(0) has opposed moments, and may be a broken-symmetry stand-in for its true spin state.", "In HSE06 and HISS the level stops moving along the line before it reaches the conduction band. An excited state, which an extended curve may follow, or other motions could still take it there, so this doesn't show that electrons are captured slowly.", "In HSE06, DD-r²SCAN, HISS and r²SCAN v_Si–v_Si(+1) changes its electronic state on the way to the valence band, probably as its remaining electron hops to the carrier's atom. Its curve is extended from before that change."]}, "run_times": ["HSE06 relaxation and search for lower electronic states in our DFT code, 3 runs (214 atoms): 32 to 61 s each on one H200.", "HSE06 in our DFT code: both charges' relaxations, the points of both curves, and the searches for lower electronic states (214 atoms): 361 s on one H200.", "HSE06 relaxation of the perfect supercell, and band edges in the primitive cell, in our DFT code (216 atoms): 23 s on one H200.", "HSE06 electron–phonon couplings with the band edges in our DFT code (214 atoms): 253 s on one H200.", "DD-r²SCAN in our DFT code: both charges' relaxations, the points of both curves, and the searches for lower electronic states (214 atoms): 479 s on one H200.", "DD-r²SCAN relaxation of the perfect supercell, and band edges in the primitive cell, in our DFT code (216 atoms): 19 s on one H200.", "HISS in our DFT code: both charges' relaxations, the points of both curves, and the searches for lower electronic states (214 atoms): 363 s on one H200.", "HISS relaxation of the perfect supercell, and band edges in the primitive cell, in our DFT code (216 atoms): 29 s on one H100.", "r²SCAN in our DFT code: both charges' relaxations, the points of both curves, and the searches for lower electronic states (214 atoms): 1,988 s on 32 vCPUs (AMD EPYC).", "r²SCAN relaxation of the perfect supercell, and band edges in the primitive cell, in our DFT code (216 atoms): 36 s on 32 vCPUs (AMD EPYC)."]}